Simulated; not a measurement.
{"formula": "MnSn5Se6", "space_group": "C2/m", "property": "band gap and magnetic moments under pressure", "method": {"name": "r²SCAN+rVV10, from cells of slightly less and more volume with the shape and atoms relaxed, at 0 K", "program": "dft", "known_error": "In our tests of r²SCAN on nine mostly stiff crystals without moments, the gap's dE/d ln V was on average 1.0 eV from the measured one and its dE/dP 7 meV per GPa, though a soft crystal's error per GPa can be many times that, and those tests say nothing of a magnet's slopes."}, "notes": ["The slopes leave out spin–orbit coupling, which can change them.", "The remaining notes are on the crystal's structure and ground state.", "r²SCAN+rVV10 can choose the wrong magnetic order, or give one to a crystal that really has none."], "caution": "The crystal's structure or ground state is in some doubt; see the notes after the results.", "values": {"gap_slope_with_pressure_meV_per_GPa": -61.4, "gap_slope_with_log_volume_eV": 3.18, "least_direct_gap_slope_with_log_volume_eV": 3.34, "log_moment_slope_with_log_volume": 0.11, "hydrostatic_bulk_modulus_GPa": 51.8}, "structure": {"cell": {"a": 7.26, "b": 12.461, "c": 7.258, "beta": 109.3}, "sites": [["Mn", "2a", 0, 0, 0], ["Sn", "2d", 0, 0.5, 0.5], ["Sn", "4g", 0, 0.3294, 0], ["Sn", "4h", 0, 0.1628, 0.5], ["Se", "4i", 0.2331, 0, 0.7523], ["Se", "8j", 0.2316, 0.1549, 0.2314]], "relaxed_in": "r²SCAN+rVV10", "starting_structure": "a calculated one from the Alexandria database"}, "ground_state": {"method": "r²SCAN+rVV10", "program": "dft", "energy_above_hull_meV_per_atom": 61, "band_gap_eV": 0.28, "band_gap_with_spin_orbit_eV": 0.24, "magnetic_order": "antiferromagnetic"}, "notes_on_the_results": {"notes": ["With 1% less and more volume (steps of 0.01 in ln V), and the shape and atoms relaxed, in the same magnetic order, the pressure changes by +0.53 and −0.50 GPa, which is a bulk modulus of 51.8 GPa. Each 1% of volume changes a by 0.35%, b by 0.31% and c by 0.33%, and the angles too.", "The r²SCAN+rVV10 gap changes by −31 meV when squeezed and by +32 meV when stretched, so dE/d ln V is 3.18 eV and dE/dP is −61.4 meV per GPa.", "The least direct gap changes by −32 meV when squeezed and by +34 meV when stretched, so its dE/d ln V is 3.34 eV and its dE/dP is −64.4 meV per GPa.", "The integral of the spin density's size, which is 0.41 μB per atom, changes by −0.11% when squeezed and by +0.10% when stretched, so d ln m/d ln V is 0.11.", "The remaining notes are on the crystal's structure and ground state.", "Calculated moments can open a gap as narrow as this crystal's in one that is really a metal, as r²SCAN's do in TaSe₂, though a real gap may also be wider."]}, "run_times": {"this_property": ["r²SCAN+rVV10 relaxation in a fixed cell, 7 runs (24 atoms, 75 k-points, spin-polarised): from 27 s (1 step) to 72 s (5 steps) on 16 vCPUs (AMD EPYC), summing to 6.5 min.", "r²SCAN+rVV10 single point with band energies, 3 runs (24 atoms, 75 k-points, bands at 74 k-points, spin-polarised): 59 to 62 s each on 16 vCPUs (AMD EPYC), summing to 3.0 min.", "Together these used 2.6 vCPU-hours."]}}